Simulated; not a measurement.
{"title": "Ga(CH₃)₃(g) → Ga(CH₃)₂* + CH₃*, at two bonded surface atoms (bare Ga and bare N) on GaN(10-10), with one Sc atom in the nearest like top site that isn't bonded to the site", "sort": "dissociative adsorption", "process": "epitaxy on GaN from the vapour, or its doping, pretreatment or contamination", "equation": "Ga(CH₃)₃(g) → Ga(CH₃)₂* + CH₃*", "surface": "GaN(10-10), with one Sc atom in the nearest like top site that isn't bonded to the site: the unreconstructed m-plane. It is clean. The site is two bonded surface atoms (Ga and N), which are bare. In the equation, * marks a group on the surface.", "molecules": ["trimethylgallium"], "series": [{"series": "dissociative adsorption, as a guest atom changes (reaction: Ga(CH₃)₃(g) → Ga(CH₃)₂* + CH₃*; crystal: GaN; face: (10-10); cover of the other sites: none; at two bonded surface atoms (bare Ga and bare N))", "what_changes": "a guest atom", "here": "with one Sc atom in the nearest like top site that isn't bonded to the site"}, {"series": "dissociative adsorption, as the reaction changes (crystal: GaN; face: (10-10); cover of the other sites: none; a guest atom: with one Sc atom in the nearest like top site that isn't bonded to the site; at two bonded surface atoms (bare Ga and bare N))", "what_changes": "the reaction", "here": "Ga(CH₃)₃(g) → Ga(CH₃)₂* + CH₃*"}], "method": {"slab": "The slab has 6 atomic layers, and was built at the bulk's r²SCAN+rVV10 lattice constants. Its lowest two layers are held, as is the underside's ending of H. The top's reconstruction and cover were chosen, and weren't tested against others. For this record DFT relaxed all but the 48 held atoms of the slab's 112 (Ga₄₇ScN₄₈H₁₆), in a periodic cell of 12.71 by 10.35 Å at 90° (1.32 nm²) that is 25 Å high.", "dft": "Plane-wave PAW DFT in our DFT code, with a cutoff of 510 eV (around which the plane waves fade out), a 2×2 mesh of k-points shifted from Γ by 0.5 and 0.5 of a step, Gaussian smearing of 0.02 eV and a dipole correction. Each gas is one molecule in a box, at the same cutoff. Structures were converged on r²SCAN+rVV10's own forces, to 0.03 eV/Å unless a doubt says otherwise, by our optimiser, in which a learned potential only chooses the next point. Each energy is then a single point with a search for lower electronic states, magnetic ones included. The values in HSE06-D3(BJ), rev-vdW-DF2, RPBE and ωB97M-V are such single points on r²SCAN+rVV10's structures, and not those methods' own minima or saddles. RPBE has no dispersion term, so can put a state that dispersion binds, as it does a large adsorbed molecule, far too high.", "search": "Paths were searched with the potential PET-MAD (PET-MAD-S 1.6, learned from r²SCAN without spin), with D3(BJ) added. From 2 choices of reacting atoms it relaxed 111 poses with the bonds half made, tried to climb from 16 of them to saddles, and drove the bonds from 10 other starts, and found 7 paths, repeats included. The choices were of these sorts: Ga(CH₃)₂ goes to the Ga atom and CH₃ to the N atom; Ga(CH₃)₂ goes to the N atom and CH₃ to the Ga atom. 2 of the lowest paths were then tried in DFT. The record gives one that runs downhill from the gas if there is one, and otherwise the lowest, preferring those without side reactions. Each saddle has a negative curvature in DFT, and was followed down on both sides. A lower path, or another reaction altogether, may exist. Any barrier between the gas and the path's start wasn't searched for in DFT.", "zero_point_terms": "They are harmonic, from the vibrations of 19 atoms at and around the reacting bonds, with all the others held. Each is for r²SCAN+rVV10's own states, and needn't suit a method whose value is between others.", "warnings": "The optimiser's points go through the program's interface for dynamics, which can warn of a trajectory's energy whenever the search jumps to an unrelated structure. A real change of electronic state at a given structure shows against its single point, and is then listed as a doubt."}, "known_errors": ["This sort of step missed our check against measurements. Against 3 measured activation energies of hydrides' and HCl's sticking on Si(001) and Ge(001), with zero-point terms added and the lowest of our mechanisms for each, r²SCAN+rVV10 was off by 0.33 eV on average (98% of their mean size), and too low in each. On the same structures the error was 0.26 eV (77%) in HSE06-D3(BJ), 0.21 eV (62%) in rev-vdW-DF2, 0.19 eV (57%) in RPBE. An apparent activation energy of sticking is only a rough measure of the saddle's energy from the gas.", "In 94 random steps of this kind, a second search with two to four times the tries found a path more than 0.1 eV lower, or one with no barrier, in 6, where barriers averaged 1.0 eV. Six slower ones hadn't ended, and neither search can find a mechanism that wasn't among its routes.", "On our structures, mostly of non-metals, VASP's single points repeated 133 of r²SCAN+rVV10's barriers to 0.008 eV on average (1% of their mean size), and 159 reaction energies to 0.012 eV (1%). A finer k-mesh moved such values by under 0.01 eV on average (under 1%), and by 0.17 eV at most.", "Energies are electronic ones, extrapolated to no smearing, with no zero-point, thermal or entropy terms and no spin–orbit coupling. They hold for this slab and coverage, and the slab's size wasn't varied for this case."], "reacting_bonds": {"site_and_mechanism": "Ga(CH₃)₂ goes to the N atom and CH₃ to the Ga atom", "bonds_to_form": ["Ga113–N6", "C114–Ga2"], "bonds_to_break": ["Ga113–C114"]}, "outcome": "One saddle was found on the path.", "values": [{"quantity": "barrier", "definition": "The energy of the saddle less that of the path's start.", "eV": {"r²SCAN+rVV10": 0.09, "HSE06-D3(BJ)": 0.08, "rev-vdW-DF2": 0.07, "RPBE": 0.05, "ωB97M-V": 0.09}, "agreement": "The slab's 4 methods with dispersion span 0.02 eV.", "zero_point_term_to_add_eV": {"r²SCAN+rVV10": 0.0}}, {"quantity": "saddle's energy from the gas", "definition": "The energy of the saddle less that of the reactants apart. It's negative where the saddle lies below the gas's level.", "eV": {"r²SCAN+rVV10": -1.96, "HSE06-D3(BJ)": -2.12, "rev-vdW-DF2": -1.63, "RPBE": -0.52, "ωB97M-V": -2.03}, "agreement": "The slab's 4 methods with dispersion agree on the sign, and span 0.49 eV, or 25% of r²SCAN+rVV10's value. RPBE, without dispersion, has the same sign as r²SCAN+rVV10.", "zero_point_term_to_add_eV": {"r²SCAN+rVV10": 0.05}}, {"quantity": "reverse barrier", "definition": "The energy of the saddle less that of the path's end.", "eV": {"r²SCAN+rVV10": 0.61, "HSE06-D3(BJ)": 0.58, "rev-vdW-DF2": 0.64, "RPBE": 0.63, "ωB97M-V": 0.63}, "agreement": "The slab's 4 methods with dispersion span 0.06 eV, or 10% of r²SCAN+rVV10's value.", "zero_point_term_to_add_eV": {"r²SCAN+rVV10": -0.01}}, {"quantity": "adsorption energy", "definition": "The energy of the path's start less that of the reactants apart. It's negative where the gas binds, before it reacts. Only places near the reacting sites were searched.", "eV": {"r²SCAN+rVV10": -2.05, "HSE06-D3(BJ)": -2.2, "rev-vdW-DF2": -1.7, "RPBE": -0.57, "ωB97M-V": -2.12}, "agreement": "The slab's 4 methods with dispersion agree on the sign, and span 0.50 eV, or 24% of r²SCAN+rVV10's value. RPBE, without dispersion, has the same sign as r²SCAN+rVV10.", "zero_point_term_to_add_eV": {"r²SCAN+rVV10": 0.05}}, {"quantity": "reaction energy", "definition": "The energy of the path's end less that of the reactants apart. It's negative where the step releases energy. The product is the minimum in which this path ends, and may not be the lowest.", "eV": {"r²SCAN+rVV10": -2.56, "HSE06-D3(BJ)": -2.7, "rev-vdW-DF2": -2.26, "RPBE": -1.15, "ωB97M-V": -2.66}, "agreement": "The slab's 4 methods with dispersion agree on the sign, and span 0.44 eV, or 17% of r²SCAN+rVV10's value. RPBE, without dispersion, has the same sign as r²SCAN+rVV10.", "zero_point_term_to_add_eV": {"r²SCAN+rVV10": 0.06}}], "rate_constants": {"about": "log₁₀ of rates in s⁻¹ over one saddle at one site, by harmonic transition-state theory. Each takes its method's energies, and r²SCAN+rVV10's quantum vibrations of the atoms that the zero-point terms cover, with those under 50 cm⁻¹ raised to that. The spread is that of the methods with dispersion. It isn't the whole error, since tunnelling, other paths, anharmonic motion and the other atoms' entropy are left out. None is given where a barrier is too low for the theory, or from a molecule that the method binds by under 3kT. They haven't been checked against measurements, and aren't rates of growth or etching.", "tables": [{"of": "From the path's start over the saddle. The molecule can desorb instead, so this doesn't rank gases by how readily they react.", "rates": [{"celsius": 700, "log10_per_second": {"r²SCAN+rVV10": 11.9, "HSE06-D3(BJ)": 12.0, "rev-vdW-DF2": 12.0, "RPBE": 12.1, "ωB97M-V": 11.9}, "spread_in_decades": 0.1}, {"celsius": 900, "log10_per_second": {"r²SCAN+rVV10": 12.0, "HSE06-D3(BJ)": 12.1, "rev-vdW-DF2": 12.1, "RPBE": 12.2, "ωB97M-V": 12.0}, "spread_in_decades": 0.1}, {"celsius": 1100, "log10_per_second": {"r²SCAN+rVV10": 12.1, "HSE06-D3(BJ)": 12.1, "rev-vdW-DF2": 12.2, "RPBE": 12.2, "ωB97M-V": 12.1}, "spread_in_decades": 0.1}]}, {"of": "Backwards from the path's end over the saddle.", "rates": [{"celsius": 700, "log10_per_second": {"r²SCAN+rVV10": 8.8, "HSE06-D3(BJ)": 8.9, "rev-vdW-DF2": 8.7, "RPBE": 8.7, "ωB97M-V": 8.7}, "spread_in_decades": 0.2}, {"celsius": 900, "log10_per_second": {"r²SCAN+rVV10": 9.3, "HSE06-D3(BJ)": 9.4, "rev-vdW-DF2": 9.2, "RPBE": 9.2, "ωB97M-V": 9.2}, "spread_in_decades": 0.2}, {"celsius": 1100, "log10_per_second": {"r²SCAN+rVV10": 9.7, "HSE06-D3(BJ)": 9.8, "rev-vdW-DF2": 9.6, "RPBE": 9.6, "ωB97M-V": 9.6}, "spread_in_decades": 0.2}]}]}, "notes": ["In the potential, 1 of the 7 paths that were found reached the product with no saddle."], "states": {"about": "All of these are r²SCAN+rVV10's, unless a key names another method. An atom's number is its place in the cell, and a bonded neighbour is any atom within about 1.3 times the sum of the covalent radii, which at a saddle can be a mere contact. Energies count from the surface before the step, with any arriving gas far away. An imaginary wavenumber is from DFT's curvature along a direction that the optimiser's model gave, so its size is a lower limit. A slab's gap and edges are those of the whole thin slab at its k-points, surface states and underside included, so they aren't the material's own. Those points omit Γ, so they can overstate even the slab's gap, and serve only to compare states. Where a molecule has no bound empty level, its LUMO is a state of its box. The dipole is the whole cell's, and is positive where its positive end is on top.", "in_order": [{"state": "the surface before the step", "is": "a minimum", "bonded_neighbours_Å": {"Ga2": "N6 1.81, N22 1.88, N23 1.89", "N6": "Ga2 1.81, Ga27 1.89, Ga26 1.90"}, "bader_charges_e": {"Ga2": 1.52, "N6": -1.59}, "gap_eV": {"r²SCAN+rVV10": 2.66, "HSE06-D3(BJ)": 3.42}, "band_edges_from_the_vacuum_eV": {"r²SCAN+rVV10": {"highest_filled": -5.5, "lowest_empty": -2.84}, "HSE06-D3(BJ)": {"highest_filled": -5.88, "lowest_empty": -2.45}}, "dipole_e_Å": 0.48}, {"state": "the arriving gas", "is": "a molecule of GaC₃H₉", "lengths_Å": {"Ga113–C114": 1.96}, "bonded_neighbours_Å": {"Ga113": "C118 1.96, C114 1.96, C122 1.96", "C114": "H116 1.09, H117 1.09, H115 1.09, Ga113 1.96"}, "bader_charges_e": {"Ga113": 1.31, "C114": -0.41}, "homo_lumo_gap_eV": {"r²SCAN+rVV10": 5.45, "HSE06-D3(BJ)": 6.18}}, {"state": "the path's start", "is": "a minimum", "energy_eV": -2.05, "lengths_Å": {"Ga113–N6": 2.05, "C114–Ga2": 3.35, "Ga113–C114": 2.08}, "bonded_neighbours_Å": {"Ga2": "N22 1.85, N6 1.85, N23 1.86", "N6": "Ga2 1.85, Ga27 1.93, Ga26 1.94, Ga113 2.05", "Ga113": "C118 1.98, C122 1.99, C114 2.08, N6 2.05", "C114": "H115 1.09, H116 1.10, H117 1.11, Ga113 2.08, Sc1 2.58"}, "bader_charges_e": {"Ga2": 1.58, "N6": -1.64, "Ga113": 1.39, "C114": -0.46, "sum over the atoms from the gas": -0.12}, "gap_eV": {"r²SCAN+rVV10": 2.73, "HSE06-D3(BJ)": 3.55}, "dipole_e_Å": 0.33, "other_bonds_since_the_reactants": "Sc1–C114 and Sc1–H116 formed"}, {"state": "the saddle", "is": "a saddle", "energy_eV": -1.96, "lengths_Å": {"Ga113–N6": 2.01, "C114–Ga2": 2.68, "Ga113–C114": 2.2}, "angles_deg": {"C114–Ga113–N6": 101, "Ga113–C114–Ga2": 68}, "imaginary_wavenumber_per_cm": 80, "bonded_neighbours_Å": {"Ga2": "N22 1.87, N6 1.88, N23 1.90", "N6": "Ga2 1.88, Ga27 1.91, Ga26 1.94, Ga113 2.01", "Ga113": "C118 1.97, C122 1.97, C114 2.20, N6 2.01", "C114": "H115 1.09, H117 1.10, H116 1.11, Ga113 2.20, Sc1 2.64"}, "bader_charges_e": {"Ga2": 1.6, "N6": -1.66, "Ga113": 1.39, "C114": -0.54, "sum over the atoms from the gas": -0.09}, "gap_eV": {"r²SCAN+rVV10": 2.69, "HSE06-D3(BJ)": 3.51}, "dipole_e_Å": 0.37, "other_bonds_since_the_reactants": "Sc1–C114 formed"}, {"state": "the path's end", "is": "a minimum", "energy_eV": -2.56, "lengths_Å": {"Ga113–N6": 1.9, "C114–Ga2": 2.0, "Ga113–C114": 3.23}, "bonded_neighbours_Å": {"Ga2": "N22 1.95, N23 1.96, N6 1.98, C114 2.00", "N6": "Ga113 1.90, Ga27 1.94, Ga26 1.95, Ga2 1.98", "Ga113": "N6 1.90, C122 1.95, C118 1.97", "C114": "H115 1.09, H117 1.10, H116 1.10, Ga2 2.00"}, "bader_charges_e": {"Ga2": 1.57, "N6": -1.67, "Ga113": 1.38, "C114": -0.45, "sum over the atoms from the gas": 0.07}, "gap_eV": {"r²SCAN+rVV10": 2.71, "HSE06-D3(BJ)": 3.51}, "dipole_e_Å": 0.66}]}, "structures": {"about": "Positions in Å of the reacting groups and the atoms that hold them, with the vacuum along +z. The slab is periodic in its plane, so two bonded atoms may be printed a cell apart. The minima and saddles are r²SCAN+rVV10's.", "the path's start": "Sc1 1.64 2.58 14.20; Ga2 4.79 2.65 13.55; N6 4.75 4.47 13.90; N22 3.20 1.91 12.97; N23 6.40 1.89 12.97; Ga26 3.13 5.12 13.04; Ga27 6.36 5.14 13.08; Ga113 4.54 4.32 15.94; C114 3.00 3.00 16.36; H115 3.12 2.81 17.43; H116 2.00 3.45 16.27; H117 3.05 1.97 15.95; C118 4.13 6.21 16.40; H119 4.11 6.43 17.47; H120 4.93 6.85 15.98; H121 3.17 6.51 15.98; C122 6.17 3.39 16.59; H123 6.09 3.20 17.67; H124 6.30 2.40 16.13; H125 7.08 3.97 16.40", "the saddle": "Sc1 1.66 2.50 14.17; Ga2 4.73 2.64 13.68; N6 4.77 4.51 13.89; N22 3.20 1.90 12.92; N23 6.35 1.91 13.03; Ga26 3.13 5.11 13.05; Ga27 6.37 5.14 13.05; Ga113 4.63 4.32 15.89; C114 3.50 2.45 16.06; H115 3.92 2.22 17.05; H116 2.48 2.79 16.30; H117 3.46 1.44 15.61; C118 3.47 5.76 16.57; H119 3.31 5.69 17.64; H120 3.94 6.74 16.39; H121 2.51 5.74 16.06; C122 6.35 3.84 16.73; H123 6.21 3.75 17.81; H124 6.72 2.87 16.37; H125 7.13 4.58 16.53", "the path's end": "Sc1 1.66 2.45 14.13; Ga2 4.74 2.55 13.99; N6 4.77 4.53 13.93; N22 3.22 1.93 12.93; N23 6.32 1.93 13.03; Ga26 3.13 5.09 13.04; Ga27 6.38 5.12 13.01; Ga113 4.90 5.15 15.72; C114 4.18 2.00 15.83; H115 5.02 1.89 16.53; H116 3.50 2.72 16.30; H117 3.70 1.02 15.79; C118 3.60 6.52 16.30; H119 3.52 6.49 17.39; H120 3.88 7.55 16.04; H121 2.63 6.30 15.86; C122 6.27 4.48 16.93; H123 5.83 4.22 17.90; H124 6.81 3.62 16.52; H125 7.00 5.27 17.10"}, "run_times": ["relaxations with the learned potential PET-MAD and D3(BJ) (112 atoms): 32 s on 8 vCPUs (AMD EPYC).", "search for the step's paths with the learned potential PET-MAD and D3(BJ) (125 atoms): 2,824 s on 16 vCPUs (AMD EPYC).", "r²SCAN+rVV10 relaxation in our DFT code, with the learned potential PET-MAD choosing the steps, 3 runs (112 to 125 atoms): 82 to 790 s each on 16 vCPUs (AMD EPYC, Intel Xeon).", "r²SCAN+rVV10 single point in our DFT code, with a search for lower electronic states, 6 runs (112 to 125 atoms): 179 to 982 s each on 16 vCPUs (AMD EPYC, AMD EPYC 9755, Intel Xeon).", "r²SCAN+rVV10 relaxation of a molecule in our DFT code, with the learned potential PET-MAD choosing the steps (13 atoms): 19 s on 8 vCPUs (AMD EPYC).", "r²SCAN+rVV10 single point of a molecule in our DFT code, with a search for lower electronic states (13 atoms): 30 s on 8 vCPUs (AMD EPYC).", "r²SCAN+rVV10 search for saddles and their ends in our DFT code, with the learned potential PET-MAD choosing the steps (125 atoms): 2,398 s on 16 vCPUs (AMD EPYC).", "rev-vdW-DF2 single point of a molecule in our DFT code, with a search for lower electronic states (13 atoms): 15 s on 8 vCPUs (AMD EPYC).", "RPBE single point of a molecule in our DFT code, with a search for lower electronic states (13 atoms): 14 s on 8 vCPUs (AMD EPYC).", "HSE06-D3(BJ) single point of a molecule in our DFT code, with a search for lower electronic states (13 atoms): 25 s on 8 vCPUs (AMD EPYC).", "ωB97M-V single point of a molecule in our DFT code, with a search for lower electronic states (13 atoms): 55 s on 8 vCPUs (AMD EPYC).", "rev-vdW-DF2 single point in our DFT code, with a search for lower electronic states (112 atoms): 230 s on 16 vCPUs (Intel Xeon).", "RPBE single point in our DFT code, with a search for lower electronic states (112 atoms): 108 s on 16 vCPUs (AMD EPYC).", "HSE06-D3(BJ) single point in our DFT code, with a search for lower electronic states (112 atoms): 43 s on one H100.", "ωB97M-V single point in our DFT code, with a search for lower electronic states (112 atoms): 57 s on one H100.", "rev-vdW-DF2 single points on 3 structures in our DFT code, with a search for lower electronic states (125 atoms): 402 s on 16 vCPUs (AMD EPYC 9755).", "RPBE single points on 3 structures in our DFT code, with a search for lower electronic states (125 atoms): 402 s on 16 vCPUs (Intel Xeon).", "HSE06-D3(BJ) single points on 3 structures in our DFT code, with a search for lower electronic states (125 atoms): 72 s on one H100.", "ωB97M-V single points on 3 structures in our DFT code, with a search for lower electronic states (125 atoms): 189 s on one H100.", "r²SCAN+rVV10 force constants by finite differences in our DFT code, 4 runs (112 to 125 atoms): 1,016 to 3,043 s each on 16 vCPUs (AMD EPYC, Intel Xeon).", "r²SCAN+rVV10 force constants by finite differences in our DFT code (13 atoms): 217 s on 8 vCPUs (AMD EPYC)."]}